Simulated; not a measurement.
{"formula": "V4MoMn", "space_group": "P-3m1", "property": "magnetic ordering temperature, exchange couplings and magnons", "method": {"name": "r²SCAN linear response, with a classical Monte Carlo", "program": "The DFT code and UppASD 6.0.2"}, "notes": ["The spins are turned slightly, with all the electrons free to relax, and the energy is mapped on E = −Σ J e·e over pairs of unit vectors, so a positive J favours parallel spins.", "The Curie–Weiss temperature is much rougher than an ordering temperature, and can have the wrong sign where couplings compete.", "A coupling's neighbours are the number of such pairs that an atom of its first site has, on average.", "An element's sites are numbered as they come in the structure.", "The remaining notes are on the crystal's structure and ground state.", "r²SCAN can give a metal moments that are too large, or that the real one lacks, and can choose the wrong order."], "caution": "Some of these results are doubtful; see the notes after them.", "structure": {"cell": {"a": 4.16, "c": 5.434}, "sites": [["V", "2d", "1/3", "2/3", 0.167], ["V", "2d", "1/3", "2/3", 0.6649], ["Mo", "1a", 0, 0, 0], ["Mn", "1b", 0, 0, 0.5]], "relaxed_in": "r²SCAN", "starting_structure": "a calculated one from the Alexandria database"}, "values": {"neel_temperature_K": 1270, "mean_field_temperature_K": 2050, "curie_weiss_temperature_K": -2810, "model_keeps_the_order": true, "magnon_bandwidth_meV": 620, "fastest_magnon_speed_km_per_s": 170, "mean_spins_with_what_they_induce_μB": {"V1": 0.44, "V2": 1.51, "Mn": 2.13}, "chief_couplings": [{"pair": "V2–Mn", "distance_Å": 2.56, "neighbours": 3, "spins": "opposed", "J_meV": -136.4}, {"pair": "V1–V2", "distance_Å": 2.57, "neighbours": 3, "spins": "opposed", "J_meV": -18.5}, {"pair": "V1–V2", "distance_Å": 2.71, "neighbours": 1, "spins": "opposed", "J_meV": -6.8}, {"pair": "V1–V2", "distance_Å": 2.73, "neighbours": 1, "spins": "parallel", "J_meV": -11.9}, {"pair": "V2–V2", "distance_Å": 3.0, "neighbours": 3, "spins": "parallel", "J_meV": -18.8}, {"pair": "V2–V2", "distance_Å": 4.16, "neighbours": 6, "spins": "parallel", "J_meV": -6.3}, {"pair": "V1–Mn", "distance_Å": 3.01, "neighbours": 3, "spins": "parallel", "J_meV": -7.5}, {"pair": "Mn–Mn", "distance_Å": 4.16, "neighbours": 6, "spins": "parallel", "J_meV": -22.3}]}, "ground_state": {"method": "r²SCAN", "program": "dft", "energy_above_hull_meV_per_atom": 30, "magnetic_order": "antiferromagnetic"}, "notes_on_the_results": {"notes": ["In this calculation it is a metal.", "All of one atom's couplings add up to: V1 +64.8, V2 +449, Mn +726 meV. In such a sum each counts as positive where it favours this order. The model fades them out between 12 and 24 Å, and each sum is of the faded ones, though the chief couplings are given whole. In the model, parallel spins lie 420 meV per spin above this order, with the structure held.", "In the model this order is stable against every small turn, so no spiral, canting or other order lies lower.", "The magnons are from linear spin-wave theory without anisotropy. The higher magnons would be broadened by the electrons' spin flips.", "The response is on a k-mesh of 576 points, with a smearing of 0.1 eV.", "A metal's distant couplings converge slowly. In our test on 142 metals of up to 16 atoms, by the force theorem, a k-mesh 1.5 times as fine, with the couplings faded out by 36 Å, changed the mean-field temperature by a median 1%. It changed those stiffnesses and magnon speeds that we would give as values by a median 3%, and one in ten by over 14%, and it reversed the order's stability against small turns in 9 of the metals."]}, "run_times": {"this_property": ["r²SCAN single point (12 atoms, 144 k-points, spin-polarised, light settings): 20 s on 4 vCPUs (Intel Xeon).", "r²SCAN single point with exchange couplings (12 atoms, 576 k-points, spin-polarised): 17 min on 16 vCPUs (Intel Xeon).", "UppASD, classical Heisenberg Monte Carlo temperature scan with the model's ground state and spin waves (10 spins and 17,568 couplings per cell, supercells of some thousands of spins): 29 min on 4 vCPUs (AMD EPYC).", "Together these used 6.5 vCPU-hours."]}}